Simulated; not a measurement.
{"formula": "As2Se3", "space_group": "C2/m", "property": "a dopant's or impurity's charge states, levels and formation energy", "of": {"defect": "Pd on As's site", "site": ["As", "4i", 0.1153, 0, 0.4327]}, "series": ["Guests on As's site in As2Se3 (C2/m)", "Pd on As's site in different crystals"], "results": {"r²SCAN+rVV10": {"method": {"name": "r²SCAN+rVV10 supercell at one k-point, searched from several starting structures in PBEsol, corrected for its size, and set against HSE06's band edges, with the energies of the states that are stable or nearly so from a larger supercell of 100 atoms at four k-points", "program": "VASP 6.6.1 for the supercells and the alignment of the band edges, and our DFT code for the host's permittivities, gap in HSE06 and competing phases, with our own scripts for the search, the relaxations and the size correction", "known_error": "As it's run here, against 33 measured levels of 4d and 5d metals on a site (21 in Si or Ge), this method was 0.18 eV off on average, or 14% of the gap (35% at worst), and mostly too high, where guessing mid-gap is 26% off. Any that it didn't find in the gap (5) count as at its edge. That passed our mark. For impurities of all sorts it missed our pass mark in Ge, since it lacked over a fifth of the levels and it often mistook the change from one guest to another: 29 levels were 24% of the gap off on average, and mostly too high. The tests of the method as it's run here weren't blind: the calculation, and our rules for which values count, were refined after results on those cases had been seen, though nothing was fitted to them. Localised holes have come out as much as 0.8 eV too deep, which for Zn in Ga₂O₃ was 108% of the measured depth. Formation energies were checked only for 8 interstitial 3d metals in Si, and were 0.43 eV (16%) from measured ones on average, and mostly too low.", "formation_energies": "They are VASP's, all shifted by under 0.01 eV, which is our DFT code's difference from it on single points at a charge of −1, each with its own elements. That is because VASP's PAW files here are lighter."}, "values": {"host_band_gap_in_HSE06_eV": 1.06, "stable_charges": [1, -1, -2, -3], "further_charges_may_be_stable": true, "transition_levels": [{"charges": "+1/-1", "above_valence_band_eV": 0.39, "below_conduction_band_eV": 0.67}, {"charges": "-1/-2", "rests_on": "the carrier's orbital in the distorted cell without it, which avoids self-interaction", "above_valence_band_eV": 0.55, "below_conduction_band_eV": 0.51}, {"charges": "-2/-3", "rests_on": "the carrier's orbital in the distorted cell without it, which avoids self-interaction", "above_valence_band_eV": 0.64, "below_conduction_band_eV": 0.42}], "formation_energy_with_fermi_level_at_valence_band_top_eV": {"+1": 0.72, "-1": 1.5, "-2": 2.05, "-3": 2.69}, "formation_energy_with_fermi_level_in_mid_gap_eV": 0.97, "growth_for_these_energies": {"favours_the_defect": "most", "chemical_potentials_from_elements_at_0_K_eV": {"Pd": -0.9, "As": -0.25}, "in_equilibrium_with": ["solid PdSe₂ (structure by analogy)", "solid PdAsSe from the Materials Project"]}, "unpaired_electrons": {"+1": 0, "-1": 0, "-2": 1, "-3": 0}}, "bader_charges": {"method": "Bader's partition of r²SCAN+rVV10's density in our DFT code, on VASP's structures and spins, in units of e. They are usually much smaller than formal charges.", "by_the_cell's_charge": {"+1": {"guest": 0.21, "atom_that_it_replaces": 0.54, "nearest_neighbours": [{"element": "Se", "count": 4, "mean_charge": -0.33, "in_the_perfect_crystal": -0.4}]}, "−1": {"guest": 0.2, "atom_that_it_replaces": 0.54, "nearest_neighbours": [{"element": "Se", "count": 5, "mean_charge": -0.4, "in_the_perfect_crystal": -0.4}]}, "−3": {"guest": 0.02, "atom_that_it_replaces": 0.54, "nearest_neighbours": [{"element": "As", "count": 1, "mean_charge": 0.51, "in_the_perfect_crystal": 0.54}, {"element": "Se", "count": 3, "mean_charge": -0.44, "in_the_perfect_crystal": -0.39}]}}}, "second_code": {"method": "Our DFT code repeated the stable states in r²SCAN+rVV10 as single points on VASP's structures and spins, with its own PAW files and its own energies of the elements. It then searched each for a lower electronic state, with the spin free and the atoms held. The structures, the band edges, any change in a larger supercell and any hydrogen-like estimate are taken from the first calculation, so those aren't checked. For a localised carrier only the closed shell at its structure was repeated, since its energy is taken from that.", "levels_above_valence_band": {"(−1/−2)": {"VASP_eV": 0.55, "dft_eV": 0.56, "difference_as_percent_of_the_gap": 0.9}, "(−2/−3)": {"VASP_eV": 0.64, "difference_as_percent_of_the_gap": -0.5}}, "formation_energy_from_the_elements_in_mid_gap": {"VASP_eV": 0.33, "dft_eV": 0.33, "difference_as_percent": -1.2}, "search_by_charge": {"+1": "It found no state more than 0.05 eV lower.", "−1": "It found no state more than 0.05 eV lower.", "−3": "It found no state more than 0.05 eV lower."}}}, "HSE06": {"method": {"name": "HSE06 supercell at one k-point, with the atoms relaxed from where r²SCAN+rVV10 left them after a search in PBEsol, and corrected for its size, with r²SCAN+rVV10's changes of energy in a larger supercell of 100 atoms at four k-points", "program": "Our DFT code, after the semilocal runs in VASP 6.6.1, with our own scripts for the search, the relaxations and the size correction", "known_error": "As it's run here, against 33 measured levels of 4d and 5d metals on a site (21 in Si or Ge), this method was 0.12 eV off on average, or 10% of the gap (32% at worst), and mostly too high, where guessing mid-gap is 26% off. Any that it didn't find in the gap (6) count as at its edge. That passed our mark. For impurities of all sorts it missed our pass mark in Ge, since it lacked over a fifth of the levels and it often mistook the change from one guest to another: 30 levels were 24% of the gap off on average, and mostly too high. The tests of the method as it's run here weren't blind: the calculation, and our rules for which values count, were refined after results on those cases had been seen, though nothing was fitted to them. It usually binds a localised hole less deeply than the study in r²SCAN does."}, "values": {"stable_charges": null, "transition_levels": null}}, "DD-RSH-CAM": {"method": {"name": "DD-RSH-CAM supercell at one k-point, with the atoms relaxed from where r²SCAN+rVV10 left them after a search in PBEsol, and also from where the other hybrid did, and corrected for its size, with r²SCAN+rVV10's changes of energy in a larger supercell of 100 atoms at four k-points", "program": "Our DFT code, after the semilocal runs in VASP 6.6.1, with our own scripts for the search, the relaxations and the size correction", "known_error": "As it's run here, against 31 measured levels of 4d and 5d metals on a site (21 in Si or Ge), this method was 0.17 eV off on average, or 13% of the gap (32% at worst), and mostly too high, where guessing mid-gap is 25% off. Any that it didn't find in the gap (6) count as at its edge. That passed our mark. It gave no value for 2 more. For impurities of all sorts it missed our pass mark in Ge, since it lacked over a fifth of the levels and it often mistook the change from one guest to another: 30 levels were 23% of the gap off on average, and mostly too high. The tests of the method as it's run here weren't blind: the calculation, and our rules for which values count, were refined after results on those cases had been seen, though nothing was fitted to them. Localised holes have come out over 1 eV too deep, which for Li in MgO is over 150% of the measured depth."}, "values": {"host_band_gap_eV": 0.94, "stable_charges": [1, -1, -2, -3], "transition_levels": [{"charges": "+1/-1", "above_valence_band_eV": 0.39, "below_conduction_band_eV": 0.55}, {"charges": "-1/-2", "above_valence_band_eV": 0.48, "below_conduction_band_eV": 0.45}, {"charges": "-2/-3", "above_valence_band_eV": 0.81, "below_conduction_band_eV": 0.13}]}}}, "formation_energy_from_the_elements_in_mid_gap": {"about": "The guest comes from its element at 0 K, and any atom that it replaces returns to its own, so no compound limits their chemical potentials. The Fermi level is in the middle of HSE06's gap, and each method has its own lowest charge there. The elements have r²SCAN's structures and magnetic orders in each method, but for weak moments and moves worth under 0.05 eV, and any change that r²SCAN found in a larger supercell is added in each. Unless it's noted otherwise, the r²SCAN and rev-vdW-DF2 values are VASP's, shifted by our DFT code's difference from it on single points in r²SCAN. The HSE06 value comes from the same code and supercells as its levels, with no dispersion forces. The rev-vdW-DF2 value comes from single points in VASP on r²SCAN's structures and spins, at each charge within 0.5 eV of the lowest in r²SCAN. HSE06's and rev-vdW-DF2's formation energies haven't been checked against measurements.", "r²SCAN+rVV10": {"program": "VASP, shifted towards our DFT code", "charge": -1, "energy_eV": 0.33}, "HSE06": {"no_value": "It isn't settled in this method."}, "rev-vdW-DF2": {"program": "VASP, shifted towards our DFT code", "charge": -1, "energy_eV": 0.55}, "agreement": {"on_the_sign": "they agree", "spread_eV": 0.22, "spread_as_percent_of_the_mean_size": 50}}, "explaining_quantities": {"about": "These are for the first supercell, and the charges that came out stable, except those whose energy is only an estimate. Each functional relaxes from the last one's structure, and stops once it's predicted to gain under 8 meV more (16 in r²SCAN, after its first step), so distances may be a few hundredths of an Å off its own minimum, or still the last one's. One k-point can split bonds that should be equal, by as much as 6% for a soft centre in a narrow gap, and so a splitting of that size doesn't show a real distortion. A guest's move off its site may be false too. Orbitals are Kohn–Sham ones at the supercell's one k-point, which misses the band edges, and count from that functional's own valence-band top with no correction for the cell's charge, so they aren't transition levels. The nearest atoms needn't all be bonded.", "host_band_edges_on_r²SCAN+rVV10's_structure_with_the_mean_potentials_aligned": {"r²SCAN+rVV10": {"valence_band_top_eV": 0.0, "conduction_band_bottom_eV": 0.74}, "HSE06": {"valence_band_top_eV": -0.15, "conduction_band_bottom_eV": 0.91}}, "host_static_permittivity_in_r²SCAN_principal_values": [13.2, 77.5, 100.7], "r²SCAN+rVV10": {"moments_and_shares": "within VASP's atomic spheres", "nearest_atoms_of_the_replaced_atom_Å": {"Se": [2.4, 2.51, 2.51]}, "by_charge": {"+1": {"nearest_atoms_Å": {"Se": [2.51, 2.52]}, "guest_off_its_site_Å": 0.52, "largest_move_of_a_host_atom_Å": 1.28, "the_cell's_moment_μB": 0, "highest_filled_orbital": {"eV": -0.19, "percent_on_the_guest": 4}, "lowest_empty_orbital": {"eV": 1.05, "percent_on_the_guest": 32}}, "-1": {"nearest_atoms_Å": {"Se": [2.51, 2.51, 2.54, 2.54, 2.99]}, "guest_off_its_site_Å": 0.6, "largest_move_of_a_host_atom_Å": 0.55, "the_cell's_moment_μB": 0, "highest_filled_orbital": {"eV": 0.02, "percent_on_the_guest": 26}, "lowest_empty_orbital": {"eV": 0.96, "percent_on_the_guest": 38}}, "-2": {"nearest_atoms_Å": {"Se": [2.56], "As": [2.5]}, "guest_off_its_site_Å": 1.03, "largest_move_of_a_host_atom_Å": 0.64, "percent_of_the_trapped_carrier_on_the_guest": 30}, "-3": {"nearest_atoms_Å": {"As": [2.37], "Se": [2.62]}, "guest_off_its_site_Å": 0.94, "largest_move_of_a_host_atom_Å": 0.68, "the_cell's_moment_μB": 0, "highest_filled_orbital": {"eV": -0.06, "percent_on_the_guest": 9}, "lowest_empty_orbital": {"eV": 1.18, "percent_on_the_guest": 16}}}}, "DD-RSH-CAM": {"moments_and_shares": "Hirshfeld's and Voronoi's, in our DFT code", "nearest_atoms_of_the_replaced_atom_Å": {"Se": [2.39, 2.5, 2.5]}, "by_charge": {"+1": {"nearest_atoms_Å": {"Se": [2.48, 2.5, 2.51]}, "guest_off_its_site_Å": 0.5, "largest_move_of_a_host_atom_Å": 1.26, "the_cell's_moment_μB": 0, "highest_filled_orbital": {"eV": -0.25, "percent_on_the_guest": 1}, "lowest_empty_orbital": {"eV": 1.37, "percent_on_the_guest": 19}}, "-1": {"nearest_atoms_Å": {"Se": [2.49, 2.5, 2.5, 2.5, 3.08]}, "guest_off_its_site_Å": 0.64, "largest_move_of_a_host_atom_Å": 0.62, "the_cell's_moment_μB": 0, "highest_filled_orbital": {"eV": -0.15, "percent_on_the_guest": 5}, "lowest_empty_orbital": {"eV": 1.41, "percent_on_the_guest": 22}}, "-2": {"nearest_atoms_Å": {"Se": [2.55], "As": [2.74]}, "guest_off_its_site_Å": 1.02, "largest_move_of_a_host_atom_Å": 0.6, "the_cell's_moment_μB": 1, "moment_on_the_guest_μB": 0.5, "highest_filled_orbital": {"eV": -0.01, "percent_on_the_guest": 14}, "lowest_empty_orbital": {"eV": 1.16, "percent_on_the_guest": 27}}, "-3": {"nearest_atoms_Å": {"As": [2.39], "Se": [2.46, 2.46, 2.63]}, "guest_off_its_site_Å": 0.95, "largest_move_of_a_host_atom_Å": 0.71, "the_cell's_moment_μB": 0, "highest_filled_orbital": {"eV": -0.12, "percent_on_the_guest": 3}, "lowest_empty_orbital": {"eV": 1.46, "percent_on_the_guest": 7}}}}}, "structure": {"host": {"relaxed_in": "r²SCAN+rVV10", "relaxed_by": "our DFT code", "cell": {"a": 13.681, "b": 3.733, "c": 9.505, "beta": 94.74}, "sites": [["As", "4i", 0.1153, 0, 0.4327], ["As", "4i", 0.2954, 0, 0.8623], ["Se", "4i", 0.131, 0, 0.966], ["Se", "4i", 0.2728, 0, 0.3345], ["Se", "4i", 0.4666, 0, 0.7111]], "starting_structure": "a measured one from the Crystallography Open Database"}, "defect_in_r²SCAN+rVV10": {"supercell_vectors_Å": [[-0.808, 0.0, 9.471], [6.841, -9.333, 0.016], [6.841, 9.333, 0.016]], "the_16_nearest_atoms_from_the_guest_by_charge_Å": {"+1": [["Se", 0.96, 1.75, 1.46], ["Se", 0.96, -1.75, 1.46], ["Se", -1.13, -1.71, -1.46], ["Se", -1.13, 1.71, -1.46], ["Se", 3.13, 0.02, -1.27], ["As", -3.49, 0.01, 0.98], ["As", 0.99, -1.84, -3.02], ["As", 0.99, 1.86, -3.02], ["As", -0.24, 3.67, -0.19], ["As", -0.25, -3.67, -0.2], ["As", 3.32, -1.77, 0.82], ["As", 3.32, 1.78, 0.82], ["Se", -2.59, -1.85, 2.33], ["Se", -2.58, 1.87, 2.34], ["As", 1.75, 0.0, 3.82], ["Se", 1.93, -3.78, -1.23]], "-1": [["Se", 0.9, -1.78, 1.52], ["Se", 0.9, 1.78, 1.52], ["Se", -1.06, 1.72, -1.53], ["Se", -1.07, -1.72, -1.53], ["Se", 2.42, 0.0, -1.75], ["As", -3.34, 0.0, 0.79], ["As", 1.23, 1.75, -3.05], ["As", 1.23, -1.75, -3.05], ["As", -0.17, 3.74, -0.43], ["As", -0.17, -3.74, -0.43], ["As", 3.23, 1.83, 0.69], ["As", 3.23, -1.83, 0.69], ["Se", -2.49, -1.91, 2.17], ["Se", -2.49, 1.91, 2.17], ["As", 1.75, 0.0, 3.65], ["Se", 2.04, 3.73, -1.42]], "-2": [["Se", -0.27, 2.23, -0.98], ["Se", -0.26, -2.23, -0.97], ["As", -2.15, 0.0, 1.29], ["Se", 2.53, 0.0, -0.4], ["As", 2.23, 1.82, -2.19], ["As", 2.23, -1.82, -2.19], ["Se", -1.28, 1.89, 2.92], ["Se", -1.28, -1.89, 2.92], ["Se", 2.21, 1.85, 2.67], ["Se", 2.21, -1.86, 2.67], ["Se", -1.92, 0.0, -3.44], ["As", 0.84, 3.86, 0.41], ["As", 0.83, -3.86, 0.42], ["Se", -3.5, 1.88, -0.35], ["Se", -3.5, -1.89, -0.35], ["Se", 1.39, 0.0, -3.92]], "-3": [["As", -2.07, 0.0, 1.15], ["Se", -0.34, -2.22, -0.99], ["Se", -0.34, 2.22, -0.99], ["Se", 2.58, 0.0, -0.49], ["As", 2.19, 1.8, -2.19], ["As", 2.19, -1.8, -2.19], ["Se", -1.39, -1.86, 2.93], ["Se", -1.4, 1.86, 2.93], ["Se", 2.1, -1.85, 2.66], ["Se", 2.1, 1.85, 2.66], ["As", 0.76, 3.83, 0.41], ["As", 0.76, -3.83, 0.41], ["Se", -3.51, -1.89, -0.4], ["Se", -3.51, 1.89, -0.4], ["Se", -2.03, 0.0, -3.46], ["Se", 1.31, 0.0, -3.92]]}}}, "notes": {"on all the methods": ["Charges from +3 to −3 were calculated, in a supercell of 50 atoms whose images lie 9.5 Å apart. There, at one mean-value k-point, away from Γ, VASP relaxed 110 defect structures with PBEsol, and then, with r²SCAN+rVV10, the best at each charge that the defect held. A relaxation stops, often at its first step in the second functional, once it is predicted to gain under 4 meV more in the first or 8 meV in the second (16 after its first step), and that gain is counted. One that runs out of steps may have up to 50 meV left. The size correction (after Kumagai and Oba) uses a static permittivity of 13 to 101 by axis. Of the structures in PBEsol, 24 began from random distortions on the reported site, at charges of +1, 0, −1 and −3. Where PBEsol left other forms near the best there, the lowest few were relaxed in r²SCAN+rVV10 too. Last, four in PBEsol began from the best structure of a nearby charge. That stage found no clearly lower state that is counted. Since the first supercell's size can decide between close structures, two more of them, at charges of −1 and −3, were relaxed in r²SCAN+rVV10 in a larger one too. No clearly lower state came of that. Each of two sites of As had its own search through the charges. The numbers here are for the site As1, on which the defect costs least in PBEsol at a charge of −1.", "An element's sites are numbered in the order in which the structure lists them.", "Every value leaves out spin–orbit coupling, which in r²SCAN+rVV10 hardly changes the host's gap.", "The host was relaxed with its symmetry kept. On a coarser k-mesh that both codes took, VASP's gap with the supercell's PAW files differs from our DFT code's in HSE06 by −0.013 eV (−1.2%), and in DD-RSH-CAM by +0.009 eV (+0.9%).", "DD-RSH-CAM's share of exact exchange comes from the electronic permittivity in r²SCAN, and wasn't made self-consistent. Fitted to the screening in the random-phase approximation on r²SCAN's bands, its inverse range is 1.22 Å⁻¹.", "The search can still miss a lower structure. In 91 settled defects of a random sample, twelve further random starting structures at each charge that they held lowered the least energy at some Fermi level by over 0.1 eV in 11, in r²SCAN's first supercell. The median of those falls was 0.4 eV (17% of the gap), and the largest 1.9 eV. Counting unstable charges too, 27 of 424 states fell by over 0.1 eV. This record's values include no such further random structures.", "To scale any error here, 0.1 eV is 9.4% of this crystal's gap in HSE06. The tests and other runs of ours that the methods' notes cite mostly used earlier builds of the programs."], "on r²SCAN+rVV10": ["Aligned by the mean electrostatic potential, HSE06's valence-band top lies 0.15 eV below r²SCAN+rVV10's, and its conduction-band bottom 0.17 eV above r²SCAN+rVV10's, whose gap is 0.74 eV with the supercell's settings. Unless it is said below, a deep level stays put while those edges move, so its depth changes by that edge's shift.", "With r²SCAN+rVV10, VASP also relaxed the states that are stable or nearly so in a larger supercell, of 100 atoms whose images lie 13.7 Å apart, and corrected them likewise. That changed their energies by +0.30 eV at +1, +0.30 eV at −1, −0.29 eV at −2 with the hole trapped and +0.14 eV at −3. In that cell they and the perfect crystal were last relaxed with four k-points in place of one, which by itself changed their energies by up to 0.07 eV, except that a state with a trapped or a widely spread carrier kept one, and takes that change from a state without it. The results include those changes, while the structures and the relaxation that follows a capture are the first cell's. Any other charge takes the change of the nearest one that was repeated without a trapped carrier. Counting from the valence-band top, the first cell alone gave (+1/−1) unsettled at 0.39 eV; (−1/−3) at 0.68 eV. A still larger cell might move (−1/−2), (−2/−3) and the formation energy by up to as much again, either way.", "The level (+1/−1) is where those two charges cross, but the charge 0 may be stable between them, since its hole might trap itself in so polar a crystal, and no distortion that would trap it was calculated. The charge of +1 may not be stable at all, since the state at a charge of 0 may lie lower. At the level (−2/−3) the hole is localised on and around one Pd (one with 1 As neighbour), though it is at the point of spreading. Its energy is taken from the orbital that it empties, in the distorted cell with that orbital filled, since r²SCAN would spread it out, and moves with the valence-band top from r²SCAN to HSE06.", "At a charge of −1, it has 5 Se at 2.51 to 2.99 Å, where As had 3 Se at 2.42 to 2.52 Å, and lies 0.6 Å off the site. At a charge of −2 the defect has the localised hole. 30% of its orbital is on one Pd, with 29% in all on two Se and 9% on one As, up to 5.2 Å away. The Pd's bond to As, of 2.37 Å, lengthens by 0.14 Å.", "The following capture's numbers are only for information, and aren't settled, since the carrier is loosely trapped, and in an earlier test in GaN such a one's emission came out 0.8 eV too low, or 23% of its gap. At a charge of −2 the defect can capture an electron from the conduction-band bottom, which frees 0.42 eV. The atoms then move, by 4.4 amu^½ Å in mass-weighted distance, and give 0.41 eV to phonons, so the emission peaks at 0.01 eV. Of that relaxation, 0.12 eV is the correction for the cell's size, mostly for the ions' polarisation beyond it. The motion and its forces are only those within the cell. By the forces that set off that motion, the phonons' mean energy is 17 meV, and so the Huang–Rhys factor is 24. That makes the band 0.20 eV wide at half its height in the cold, and 0.35 eV at 300 K. The two states' parabolas cross 0.00 eV up, which is the classical barrier to capture without light. Any error in HSE06's gap passes into these energies.", "Where Pd has a partly filled d or f shell, its levels are less sure, since r²SCAN misplaces such a shell.", "The levels on the other site are only for information, and are from r²SCAN+rVV10's energies in the first supercell, counted from HSE06's valence-band top. On As2 it costs 0.30 eV less in mid-gap, and has (+1/0) at 0.53 eV; (0/−1) at 0.63 eV; (−1/−5) at 0.81 eV.", "These further numbers aren't settled. A state at a charge of 0 isn't counted, since this method can't put a further, loosely held hole on the same footing as the trapped first one. If it is counted, then by r²SCAN+rVV10's own states, at +1, 0, −1 and −3, without the trapped one, the metastable (0/−1) lies 0.35 eV above the valence-band top.", "With the Fermi level less than 0.16 eV below the conduction-band bottom its energy is below zero, so it would form until it had pushed the Fermi level back.", "In GaN, two holes that spread as far over their neighbours as this one still came out about 0.2 eV too deep, or 6% of its gap, in the larger supercell. The charge −2 is stable by only 0.04 eV, which is within this method's error, so it may not be stable at all.", "The chemical potentials rest on energies at 0 K in r²SCAN+rVV10, by our DFT code, of the elements, the host and any competing phases, each relaxed within its symmetry and searched for lower magnetic states in small cells. Those phases were picked from lists of known and predicted crystals by earlier calculations and learned potentials' estimates, so one may have been missed. Unmeasured cells that seem to be only the host with a little of the guest weren't counted.", "Only the nearest neighbours are listed, so longer bonds may be left out."], "on HSE06": ["Our DFT code then relaxed the perfect cell and five of the defect's structures in HSE06, on the same lattice but without dispersion forces. The perfect cell's atoms moved by up to 0.03 Å, which gained 0.09 eV, and the defect's structures were given the same moves beforehand. The valence-band top and the gap of 1.02 eV are HSE06's by our DFT code for the crystal's own cell, whose atoms were relaxed likewise, but on a k-mesh and with its symmetry kept. That narrowed the gap by 0.04 eV.", "At each structure's end our DFT code searched for a lower electronic state, with the net spin free. The atoms were held in that search, so it can miss a state that is lower only once they have moved. For the states that count it found none more than 0.03 eV lower.", "With r²SCAN+rVV10, VASP also relaxed the states that are stable or nearly so in a larger supercell, of 100 atoms whose images lie 13.7 Å apart, and corrected them likewise. That changed their energies by +0.30 eV at +1, +0.30 eV at −1, −0.29 eV at −2 and +0.14 eV at −3. In that cell they and the perfect crystal were last relaxed with four k-points in place of one, which by itself changed their energies by up to 0.07 eV, except that a state with a trapped or a widely spread carrier kept one, and takes that change from a state without it. HSE06 wasn't run in that cell, and its energies at those charges are given the same changes. A still larger cell might move a level by up to as much again, either way. Any other charge takes the change of the nearest one that was repeated without a trapped carrier. Where its own hole is spread and not trapped, that state takes the change of the one without it.", "Its levels in HSE06 aren't settled, since not every run finished soundly.", "Counting from the valence-band top, the study from r²SCAN+rVV10's energies, in HSE06's gap of 1.06 eV on r²SCAN's structure, has (+1/−1) unsettled at 0.39 eV; (−1/−2) at 0.55 eV; (−2/−3) at 0.64 eV. That study's energy at a charge of −2 isn't plain r²SCAN's, whose self-interaction tends to spread a carrier. The trapped hole's energy is taken from its orbital, as calculated in the same structure without that carrier.", "These further numbers aren't settled. A state at a charge of −2 isn't counted, since in the hybrid even the atoms far from the defect moved a long way. If it is counted, then by HSE06's own states, at +1, 0, −1, −2 and −3, (+1/−2) lies 0.46 eV above the valence-band top, and (−2/−3) lies 0.12 eV below the conduction-band bottom."], "on DD-RSH-CAM": ["Our DFT code then relaxed the perfect cell and six of the defect's structures in DD-RSH-CAM, on the same lattice but without dispersion forces. The perfect cell's atoms moved by up to 0.02 Å, which gained 0.05 eV, and the defect's structures were given the same moves beforehand. The valence-band top and the gap of 0.94 eV are DD-RSH-CAM's by our DFT code for the crystal's own cell, whose atoms were relaxed likewise, but on a k-mesh and with its symmetry kept. That narrowed the gap by 0.02 eV. DD-RSH-CAM's share of exact exchange falls from 100% at short range to 6% at long range, which is the inverse of the crystal's electronic permittivity, and is half way between at 0.4 Å.", "At each structure's end our DFT code searched for a lower electronic state, with the net spin free. The atoms were held in that search, so it can miss a state that is lower only once they have moved. For the states that count it found none more than 0.03 eV lower.", "At a charge of +1 the defect was also relaxed from the structure and spin that it has in HSE06, which gave the state that counts, whose gain on relaxing is from there.", "With r²SCAN+rVV10, VASP also relaxed the states that are stable or nearly so in a larger supercell, of 100 atoms whose images lie 13.7 Å apart, and corrected them likewise. That changed their energies by +0.30 eV at +1, +0.30 eV at −1, −0.29 eV at −2 and +0.14 eV at −3. In that cell they and the perfect crystal were last relaxed with four k-points in place of one, which by itself changed their energies by up to 0.07 eV, except that a state with a trapped or a widely spread carrier kept one, and takes that change from a state without it. DD-RSH-CAM wasn't run in that cell, and its energies at those charges are given the same changes. A still larger cell might move a level by up to as much again, either way. Any other charge takes the change of the nearest one that was repeated without a trapped carrier. Where its own hole is spread and not trapped, that state takes the change of the one without it.", "As the Fermi level rises through the gap, the defect's charge goes from +1 to −1, then −2, then −3. (+1/−1) lies 0.39 eV above the valence-band top and 0.55 eV below the conduction-band bottom. It takes more than one electron at once (negative U), and there the charge 0 lies 0.27 eV higher. (−1/−2) lies 0.48 eV above the valence-band top and 0.45 eV below the conduction-band bottom. (−2/−3) lies 0.81 eV above the valence-band top and 0.13 eV below the conduction-band bottom.", "Counting from the valence-band top, the study from r²SCAN+rVV10's energies, in HSE06's gap of 1.1 eV, has (+1/−1) unsettled at 0.39 eV; (−1/−2) at 0.55 eV; (−2/−3) at 0.64 eV. That puts (−1/−2) 0.51 eV and (−2/−3) 0.42 eV below HSE06's conduction-band bottom. That study's energy at a charge of −2 isn't plain r²SCAN's, whose self-interaction tends to spread a carrier. The trapped hole's energy is taken from its orbital, as calculated in the same structure without that carrier.", "At a charge of −1, it has 4 Se at 2.50 Å, where As had 3 Se at 2.41 to 2.51 Å (of which 1 Se is now 3.08 Å away), and lies 0.6 Å off the site. At a charge of −3, it has 1 As at 2.39 Å and 3 Se at 2.46 to 2.63 Å, where As had 3 Se at 2.41 to 2.51 Å, and lies 1.0 Å off the site, and one As atom has moved 0.7 Å towards the defect's site.", "The defect's own relaxation in DD-RSH-CAM gained 0.04 eV at +1, 0.03 eV at 0, 0.05 eV at −1, 0.12 eV at −2 and 0.05 eV at −3. With self-interaction taken out, the study in r²SCAN traps a hole 0.64 eV from the valence-band top, at a charge of −2. Methods can differ by half an eV or more on such a carrier, even on one structure.", "At a charge of −2 the defect can capture a hole from the valence-band top, which frees 0.48 eV. The atoms then rearrange, by 24.2 amu^½ Å in mass-weighted distance, and give 0.90 eV to phonons, which is more than that, so it gives off no light. Of that relaxation, 0.06 eV is the correction for the cell's size, mostly for the ions' polarisation beyond it. The motion and its forces are only those within the cell. An atom moves by 1.5 Å or more, even to the nearest copy of the final structure. Any error in DD-RSH-CAM's gap passes into these energies. So this capture's relaxation may include a step from one well to another, which one pair of parabolas doesn't describe, and no phonon energy, Huang–Rhys factor, barrier or width is given. This isn't the light of a transition within Pd's own d or f shells, which wasn't calculated. This hybrid's light, as it's calculated here, wasn't checked against measurement. This capture's relaxation rests on one k-point in the first supercell, and has no usable check on more. ", "Where Pd has a partly filled d or f shell, its levels are less sure, since its starting structures and spins come from semilocal functionals, and a hybrid too can misplace such a shell. That near the conduction-band bottom, and at so high a charge, (−2/−3) may not lie in the gap at all, given the error of the correction for the cell's size.", "The levels on the other site are only for information, and are from r²SCAN+rVV10's energies in the first supercell, counted from HSE06's valence-band top. On As2 it costs 0.30 eV less in mid-gap, and has (+1/0) at 0.53 eV; (0/−1) at 0.63 eV; (−1/−5) at 0.81 eV.", "Only the nearest neighbours are listed, so longer bonds may be left out."]}, "run_times": ["HSE06 single point, with a search for lower states, in our DFT code (50 atoms): 225 s on 8 vCPUs (AMD EPYC).", "HSE06 relaxation, with a search for lower states, in our DFT code, 7 runs (50 atoms): 199 to 1,893 s each on 8 vCPUs (AMD EPYC, Intel Xeon).", "HSE06 band edges of the host in our DFT code, 2 runs (10 atoms): 55 to 75 s each on 16 vCPUs (Intel Xeon).", "HSE06 relaxation of the host's own cell in our DFT code (10 atoms): 69 s on 8 vCPUs (AMD EPYC).", "DD-RSH-CAM single point, with a search for lower states, in our DFT code, 2 runs (50 atoms): 142 to 392 s each on 8 vCPUs (AMD EPYC, Intel Xeon).", "DD-RSH-CAM relaxation, with a search for lower states, in our DFT code, 7 runs (50 atoms): 238 to 1,403 s each on 8 vCPUs (AMD EPYC, Intel Xeon).", "DD-RSH-CAM band edges of the host in our DFT code, 2 runs (10 atoms): 70 to 75 s each on 16 vCPUs (AMD EPYC, Intel Xeon).", "DD-RSH-CAM relaxation of the host's own cell in our DFT code (10 atoms): 66 s on 8 vCPUs (AMD EPYC).", "r²SCAN+rVV10 single point, with a search for lower states, in our DFT code, 5 runs (50 atoms): 43 to 151 s each on 8 vCPUs (AMD EPYC, Intel Xeon).", "r²SCAN+rVV10 single point of a reference in our DFT code, 2 runs (1 to 2 atoms): 4 to 7 s each on 8 vCPUs (AMD EPYC, Intel Xeon)."]}